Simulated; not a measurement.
{"formula": "C11H14ClN3O2S", "space_group": "P-1", "property": "Bader charges", "method": {"name": "r²SCAN+rVV10, with Bader's analysis of the density", "program": "our DFT code", "known_error": "In our tests on over 100 crystals, our DFT code's and VASP's mean charges of an element differed by 0.01 e in the median, and by about 0.3 e at most, in perchlorates, where our DFT code's match a calculation with all the electrons."}, "notes": ["Sites are numbered by element in the order of the structure's list, and are given only where an element's atoms differ by 0.05 e or more.", "A Bader charge is not an oxidation state: in a salt it's usually smaller, and in an alloy it also counts how the atoms share the space.", "Our own script averages the atoms' charges, and gives any maximum of the density on a bond between two like atoms of a non-metal or metalloid to those atoms.", "The remaining notes are on the crystal's structure and ground state.", "In a crystal of molecules, the gap in r²SCAN+rVV10 was typically 35 to 45% narrower than by G₀W₀ in our tests."], "structure": {"cell": {"a": 6.782, "b": 6.831, "c": 14.586, "alpha": 98.56, "beta": 93.57, "gamma": 111.61}, "sites": [["C", "2i", -0.0335, 0.4498, 0.2335], ["C", "2i", -0.0122, 0.4236, 0.1389], ["C", "2i", 0.1512, 0.5464, 0.2968], ["C", "2i", 0.2037, 0.0167, 0.1701], ["C", "2i", 0.1891, 0.4944, 0.1083], ["C", "2i", 0.2687, 0.0112, 0.0721], ["C", "2i", 0.357, 0.6188, 0.2686], ["C", "2i", 0.372, 0.5926, 0.1727], ["C", "2i", 0.3992, 0.1256, 0.2426], ["C", "2i", 0.4497, 0.7063, 0.4209], ["C", "2i", 0.4899, 0.2129, 0.41], ["H", "2i", 0.1539, 0.6533, 0.912], ["H", "2i", 0.1299, 0.8633, 0.6047], ["H", "2i", 0.0966, 0.103, 0.179], ["H", "2i", 0.188, 0.6034, 0.7417], ["H", "2i", 0.1159, 0.8543, 0.1816], ["H", "2i", 0.1915, 0.1001, 0.6454], ["H", "2i", 0.1295, 0.9366, 0.0188], ["H", "2i", 0.1805, 0.0865, 0.3465], ["H", "2i", 0.2048, 0.4731, 0.0344], ["H", "2i", 0.257, 0.1438, 0.5017], ["H", "2i", 0.3567, 0.173, 0.0598], ["H", "2i", 0.3719, 0.9212, 0.0615], ["H", "2i", 0.4858, 0.2894, 0.232], ["H", "2i", 0.4906, 0.9578, 0.7648], ["O", "2i", 0.0706, 0.9739, 0.6111], ["O", "2i", 0.3156, 0.7149, 0.5958], ["N", "2i", 0.3388, 0.1314, 0.3365], ["N", "2i", 0.4165, 0.2134, 0.4971], ["N", "2i", 0.4766, 0.2923, 0.6601], ["S", "2i", 0.1716, 0.5968, 0.4181], ["Cl", "2i", 0.3774, 0.3147, 0.8644]], "relaxed_in": "r²SCAN+rVV10", "starting_structure": "a measured one from the Crystallography Open Database"}, "values": {"mean_charges_e": {"C": 0.34, "H": 0.18, "O": -1.25, "N": -1.31, "S": 0.36, "Cl": -0.25}, "charges_of_unlike_sites_e": {"C1": 0.01, "C2": -0.02, "C3": -0.23, "C4": 0.03, "C5": 0.01, "C6": -0.02, "C7": 0.52, "C8": 0.05, "C9": 0.38, "C10": 1.03, "C11": 2.0, "H1": 0.06, "H2": 0.62, "H3": 0.02, "H4": 0.1, "H5": 0.01, "H6": 0.62, "H7": 0.01, "H8": 0.52, "H9": 0.07, "H10": 0.5, "H11": 0.01, "H12": 0.01, "H13": 0.02, "H14": 0.03}, "mean_basin_volumes_Å3": {"C": 8.7, "H": 5.4, "O": 18.1, "N": 14.0, "S": 23.6, "Cl": 31.3}}, "ground_state": {"method": "r²SCAN+rVV10", "program": "our DFT code", "energy_above_hull_meV_per_atom": 183, "magnetic_order": "none"}, "notes_on_the_results": {"notes": ["The remaining notes are on the crystal's structure and ground state.", "Its volume ends 8% smaller than in the measured structure from which it began. The calculation leaves out thermal and zero-point expansion."]}, "run_times": {"this_property": ["Our DFT code, r²SCAN+rVV10 single point with Bader charges (64 atoms, 72 k-points): 33 s on 16 vCPUs (Intel Xeon)."]}}